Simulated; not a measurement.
{"formula": "Tl2SnClF5", "space_group": "I4mm", "property": "effective masses", "method": {"name": "r²SCAN+rVV10 without spin–orbit coupling or phonons, as the bare bands' conductivity masses, averaged over each edge's carriers at 300 K", "program": "The DFT code and BoltzTraP2 26.3.1", "known_error": "Without spin–orbit coupling, masses in compounds of Tl, Pb, Bi, Po or At can be far off, and in our tests on two lead chalcogenides were about four times the measured ones or more."}, "notes": ["A carrier's mass is the harmonic mean over directions.", "The distance to the next band is the least at one k-point, among the states within 0.1 eV of the edge.", "Spin–orbit coupling on its heavy atoms can change the masses markedly.", "Coordinates of k are in the reciprocal axes of the conventional cell.", "The remaining notes are on the crystal's structure and ground state.", "Without spin–orbit coupling, the gap in r²SCAN+rVV10 of a halide of Tl or Pb is typically about 10% too narrow.", "With spin–orbit coupling a gap in r²SCAN+rVV10 is usually too narrow, so it needn't be nearer the real one than the gap without."], "caution": "The crystal's structure or ground state is in some doubt; see the notes after the results.", "values": {"electron_mass_mₑ": 0.66, "electron_masses_by_direction_mₑ": {"in the ab plane": 1.2, "along c": 0.34}, "electron_density_of_states_mass_mₑ": 0.77, "effective_density_of_conduction_states_at_300_K_per_cm3": 1.7e+19, "conduction_bottom_at": "zone-boundary point k = (0, 0, 1)", "distance_to_the_next_conduction_band_eV": 1.46, "hole_mass_mₑ": 1.5, "hole_masses_by_direction_mₑ": {"in the ab plane": 1.0, "along c": 16}, "hole_density_of_states_mass_mₑ": 3.6, "effective_density_of_valence_states_at_300_K_per_cm3": 1.7e+20, "valence_top_at": "zone-boundary point k = (0.5, 0.5, 0)", "distance_to_the_next_valence_band_eV": 0.0}, "structure": {"cell": {"a": 6.462, "c": 8.181}, "sites": [["Tl", "4b", 0, 0.5, 0], ["Sn", "2a", 0, 0, 0.2463], ["Cl", "2a", 0, 0, 0.9527], ["F", "2a", 0, 0, 0.4858], ["F", "8c", 0.2166, 0.2166, 0.2466]], "relaxed_in": "r²SCAN+rVV10", "starting_structure": "a calculated one from the Alexandria database"}, "ground_state": {"method": "r²SCAN+rVV10", "program": "dft", "energy_above_hull_meV_per_atom": 46, "magnetic_order": "none"}, "notes_on_the_results": {"notes": ["The remaining notes are on the crystal's structure and ground state.", "The crystal's strongest bonds, judged by their lengths, formed layers before its relaxation, and now form a three-dimensional network."]}, "run_times": {"this_property": ["r²SCAN+rVV10 single point with band energies (9 atoms, 75 k-points, bands at 40 k-points): 9 s on 4 vCPUs (Intel Xeon).", "r²SCAN+rVV10 single point with band energies, 5 runs (9 atoms, 75 k-points): from 10 s (bands at 200 k-points) to 25 s (bands at 320 k-points) on 16 vCPUs, summing to 87 s.", "BoltzTraP2, band interpolation and Boltzmann transport (9 atoms, 3 bands, 561 irreducible k-points): 18 s on 4 vCPUs (AMD EPYC).", "Together these used 25 vCPU-minutes."]}}